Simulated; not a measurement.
{"title": "On β-ZrF₄(100) with one added ZrF₄ unit, one Zr atom takes 2 HCOO in exchange for the surface's halide", "sort": "ligand exchange", "process": "A model of a step in thermal atomic layer etching. Materials and reagents are varied systematically, so this pair needn't be a known or workable etch.", "surface": "β-ZrF₄(100) with one added ZrF₄ unit. The reacting atom is the added Zr. As prepared it has 6 F as neighbours, of which 2 F are terminal. But the starting surface here is a rebuilt form that a search found, 0.06 eV below the prepared one in r²SCAN+rVV10, in which the Zr atom has 6 F as neighbours.", "notation": "Each energy is that of its equation's right side less the left, so it's negative where energy is released. What isn't in square brackets is a gas.", "series": [{"series": "On fluorides and fluorinated surfaces, a metal atom takes 2 HCOO in exchange for the surface's halide", "what_changes": "the surface", "here": "β-ZrF₄(100) with one added ZrF₄ unit"}, {"series": "On surfaces of ZrF₄, a metal atom takes 2 HCOO in exchange for the surface's halide", "what_changes": "the face or the site", "here": "β-ZrF₄(100) with one added ZrF₄ unit"}, {"series": "On β-ZrF₄(100) with one added ZrF₄ unit, one Zr atom takes 2 of an anionic ligand in exchange for the surface's halide", "what_changes": "the ligand", "here": "HCOO"}, {"series": "On β-ZrF₄(100) with one added ZrF₄ unit, one Zr atom takes one HCOO after another", "what_changes": "their number", "here": 2}], "method": {"slab": "The slab was cut from the crystal, at r²SCAN+rVV10's lattice, as a stoichiometric and nonpolar one whose ending the learned potential PET-MAD chose. Both its sides were relaxed in r²SCAN+rVV10 before its lowest atoms were held. One formula unit was then put on top, in the lowest place that the potential found, as a model of a rough surface. A search with that potential then led to a lower form of its top, which DFT confirmed and relaxed. For this record DFT relaxed all but the 54 held atoms of the slab's 165 (Zr₃₃F₁₃₂), in a periodic cell of 12.59 by 12.59 Å at 75° (1.54 nm²) that is 35 Å high.", "dft": "Plane-wave PAW DFT in our DFT code, with a cutoff of 570 eV (around which the plane waves fade out), the Γ point alone, Gaussian smearing of 0.02 eV and a dipole correction. Each gas is one molecule in a box, at the same cutoff. Structures were converged on r²SCAN+rVV10's own forces, to 0.03 eV/Å unless a doubt says otherwise, by our optimiser, in which a learned potential only chooses the next point. Each energy is then a single point with a search for lower electronic states, magnetic ones included. The values in HSE06-D3(BJ), rev-vdW-DF2, RPBE and ωB97M-V are such single points on r²SCAN+rVV10's structures, and not those methods' own minima or saddles. RPBE has no dispersion term, so can put a state that dispersion binds, as it does a large adsorbed molecule, far too high.", "search": "Each changed surface was searched with the potential PET-MAD-S 1.6, learned from r²SCAN without spin, with D3(BJ) added, in 192 to 576 relaxations from random starts, short hot dynamics, ligands placed anew and hops of anions. Only forms in which every ligand is whole and bonded to the reacting atom, and no other metal atom has moved by over 1.6 Å, were counted. Those counts include a deeper search, from new starts and with more moves of anions, for the surface with 2 HCOO on its Zr atom and 2 F fewer and the surface without its Zr atom and 4 F. The vacancy was also searched without the limit on moves, which gained 0.1 eV at most. More starts were then made from these states' forms and their relatives' (with other ligands, or more or fewer, on this slab or a like one), and most were first relaxed and ranked with a second learned potential. Such a start led DFT to the given form of [the starting surface] and [the surface with 1 HCOO on its Zr atom and 1 F fewer]. This record's counts and times leave out that ranking, and the starts that weren't kept. Molecules' shapes and spins were searched with the learned potential OrbMol-v2. DFT relaxed the lowest one or few of each, and its own lowest is given. A lower form may exist.", "crystal": "The bulk crystal is ZrF₄ in the space group C2/c, relaxed in r²SCAN+rVV10, with a 3×3×4 mesh of k-points."}, "known_errors": ["This sort missed our check against the temperatures at which chlorosilanes and TiCl₄ begin to etch fluoride powders, which tests only an order. Over 17 cases, the energy of an atom's whole removal from one flat face in r²SCAN+rVV10 put 28 of 38 like pairs (74%) in the measured order, where the mark was 75% and chance gives 50%. Those cases rest on seven slabs, and no other ligand or sort of surface was tested.", "A search with twice the effort and another seed led DFT to a form of one of the changed surfaces over 0.1 eV lower in 11 of 46 repeated cases (by up to 1.33 eV). Those repeats were made without any deeper search. On halides, slabs with 1.5 to 2.1 times the atoms changed 12 cases' energies by 0.076 eV on average (2.1% of their mean size), and by at most 0.22. VASP, on the same structures and where it found the same total moments, changed 26 cases' energies by 0.035 eV on average (1.3% of their mean size), and by at most 0.18. A finer k-mesh changed 24 cases' energies by 0.007 eV on average (0.2% of their mean size), and by at most 0.08.", "With two or more ligands on the atom, one search alone can miss a far lower form. ", "Molecules and crystals passed our check of the changes between like cases, against measured or tabulated enthalpies, which include the vibrations that these energies lack. r²SCAN+rVV10's mean errors, with their shares of the enthalpies' mean size, were 0.17 eV (5%) for 19 sublimations of halides, 0.10 eV (9%) for 13 gaseous dimers and adducts, 0.31 eV (33%) for 9 gas reactions that each exchange two to four F for Cl (half of it from InF₃ alone) and 0.33 eV (35%) for 4 reactions that form gaseous acetylacetonates. In the first two groups its values mostly lie above the enthalpies. On r²SCAN+rVV10's structures the four shares were 4, 8, 50 and 52% in HSE06-D3(BJ); 11, 10, 39 and 46% in rev-vdW-DF2; 43, 42, 41 and 53% in RPBE; 4, 5, 35 and 24% in ωB97M-V.", "Energies are electronic ones, extrapolated to no smearing, with no zero-point, thermal or entropy terms and no spin–orbit coupling. They hold for this slab and coverage, and the slab's size wasn't varied for this case.", "These are differences between minima. No barrier was calculated, nor any decomposition of the ligands, and each gas is the one written molecule, though some would condense or form larger ones."], "values": [{"quantity": "energy to take up the last ligand from its acid", "definition": "[the surface with 1 HCOO on its Zr atom and 1 F fewer] + HCOOH → [the surface with 2 HCOO on its Zr atom and 2 F fewer] + HF", "eV": {"r²SCAN+rVV10": -0.36, "HSE06-D3(BJ)": -0.45, "rev-vdW-DF2": -0.39, "RPBE": -0.27, "ωB97M-V": -0.43}, "agreement": "The 4 methods with dispersion agree on the sign, and span 0.09 eV, or 25% of r²SCAN+rVV10's value. RPBE, without dispersion, has the same sign as r²SCAN+rVV10."}, {"quantity": "energy for the atom to leave with its ligands", "definition": "[the surface with 2 HCOO on its Zr atom and 2 F fewer] → [the surface without its Zr atom and 4 F] + ZrF₂(HCOO)₂", "eV": {"r²SCAN+rVV10": 3.36, "HSE06-D3(BJ)": 2.87, "rev-vdW-DF2": 2.49, "RPBE": 0.05, "ωB97M-V": 3.44}, "agreement": "The 4 methods with dispersion agree on the sign, and span 0.95 eV, or 28% of r²SCAN+rVV10's value. RPBE, without dispersion, has the same sign as r²SCAN+rVV10."}, {"quantity": "energy for the atom to leave as its plain halide", "definition": "[the starting surface] → [the surface without its Zr atom and 4 F] + ZrF₄", "eV": {"r²SCAN+rVV10": 2.1, "HSE06-D3(BJ)": 1.54, "rev-vdW-DF2": 1.21, "RPBE": -0.87, "ωB97M-V": 2.12}, "agreement": "The 4 methods with dispersion agree on the sign, and span 0.91 eV, or 43% of r²SCAN+rVV10's value. RPBE, without dispersion, has the opposite sign to r²SCAN+rVV10."}, {"quantity": "energy of the whole removal from this site", "definition": "[the starting surface] + 2 HCOOH → [the surface without its Zr atom and 4 F] + ZrF₂(HCOO)₂ + 2 HF", "eV": {"r²SCAN+rVV10": 2.48, "HSE06-D3(BJ)": 1.97, "rev-vdW-DF2": 1.74, "RPBE": 0.01, "ωB97M-V": 2.46}, "agreement": "The 4 methods with dispersion agree on the sign, and span 0.74 eV, or 30% of r²SCAN+rVV10's value."}, {"quantity": "energy of the whole removal from the bulk crystal", "definition": "[one Zr atom's share of the bulk crystal] + 2 HCOOH → ZrF₂(HCOO)₂ + 2 HF", "eV": {"r²SCAN+rVV10": 2.97, "HSE06-D3(BJ)": 2.72, "rev-vdW-DF2": 2.42, "RPBE": 1.25, "ωB97M-V": 2.96}, "agreement": "The 4 methods with dispersion agree on the sign, and span 0.55 eV, or 19% of r²SCAN+rVV10's value. RPBE, without dispersion, has the same sign as r²SCAN+rVV10."}], "notes": ["HSE06-D3(BJ), rev-vdW-DF2 and above all RPBE put the prepared surface below the rebuilt one, which shifts their values wherever only one side is rebuilt."], "states": {"about": "All of these are r²SCAN+rVV10's, unless a key names another method. An atom's number is its place in the cell, and a bonded neighbour is any atom within about 1.3 times the sum of the covalent radii. A slab's gap and edges are those of the whole thin slab at its k-points, surface states and underside included, so they aren't the material's own. Where a molecule has no bound empty level, its LUMO is a state of its box. The dipole is the whole cell's, and is positive where its positive end is on top. Numbers differ from state to state. Positions are those of the reacting atom, its ligands and their bonded neighbours, or of the atoms around a vacancy, with the vacuum along +z.", "each": [{"state": "the starting surface", "formula": "Zr₃₃F₁₃₂", "other_starts_relaxed_by_dft_lie_higher_by_eV": [0.06], "bonded_neighbours_Å": {"Zr161": "F164 1.88, F146 2.00, F165 2.04, F162 2.07, F141 2.07, F163 2.08"}, "bonds_that_tie_it_to_the_surface_Å": {"Zr161": [2.0, 2.04, 2.07, 2.07, 2.08]}, "bader_charges_e": {"Zr161": 2.88}, "gap_eV": {"r²SCAN+rVV10": 5.35, "HSE06-D3(BJ)": 6.89}, "band_edges_from_the_vacuum_eV": {"r²SCAN+rVV10": {"highest_filled": -10.2, "lowest_empty": -4.84}, "HSE06-D3(BJ)": {"highest_filled": -11.37, "lowest_empty": -4.48}}, "dipole_e_Å": 0.36, "positions_Å": "F141 9.02 8.54 17.37; F146 10.94 7.50 18.76; Zr161 9.47 8.69 19.39; F162 7.69 9.72 19.18; F163 10.50 10.39 18.79; F164 9.75 8.88 21.24; F165 8.31 7.00 19.41"}, {"state": "the surface with 1 HCOO on its Zr atom and 1 F fewer", "formula": "Zr₃₃CHO₂F₁₃₁", "other_starts_relaxed_by_dft_lie_higher_by_eV": [0.16, 0.19, 0.2, 0.27], "bonded_neighbours_Å": {"Zr161": "F162 1.88, F149 2.08, F146 2.10, F164 2.11, F163 2.12, F141 2.20, O167 2.16"}, "bonds_that_tie_it_to_the_surface_Å": {"Zr161": [2.08, 2.1, 2.11, 2.12, 2.2]}, "ligands'_bonds_to_metal_atoms_Å": ["HCOO: O165–Zr26 2.16, O167–Zr161 2.16"], "rise_from_its_starting_place_Å": -0.04, "bader_charges_e": {"Zr161": 2.87, "O165": -1.25, "O167": -1.25, "sum over the ligands": -0.65}, "gap_eV": {"r²SCAN+rVV10": 4.51, "HSE06-D3(BJ)": 5.82}, "dipole_e_Å": 0.47}, {"state": "the surface with 2 HCOO on its Zr atom and 2 F fewer", "formula": "Zr₃₃C₂H₂O₄F₁₃₀", "other_starts_relaxed_by_dft_lie_higher_by_eV": [0.18, 0.26, 0.35], "bonded_neighbours_Å": {"Zr160": "F162 1.89, F161 2.07, F148 2.10, F163 2.11, F141 2.21, O168 2.16, O164 2.18"}, "bonds_that_tie_it_to_the_surface_Å": {"Zr160": [2.07, 2.1, 2.11, 2.21]}, "ligands'_bonds_to_metal_atoms_Å": ["HCOO: O164–Zr160 2.18, O166–Zr23 2.09", "HCOO: O168–Zr160 2.16, O170–Zr26 2.13"], "rise_from_its_starting_place_Å": 0.32, "bader_charges_e": {"Zr160": 2.87, "O164": -1.24, "O166": -1.25, "O168": -1.26, "O170": -1.24, "sum over the ligands": -1.28}, "gap_eV": {"r²SCAN+rVV10": 4.47, "HSE06-D3(BJ)": 5.79}, "band_edges_from_the_vacuum_eV": {"r²SCAN+rVV10": {"highest_filled": -9.04, "lowest_empty": -4.57}, "HSE06-D3(BJ)": {"highest_filled": -9.99, "lowest_empty": -4.2}}, "dipole_e_Å": 0.61, "positions_Å": "Zr23 11.15 11.15 16.99; Zr26 12.35 7.24 17.11; F141 7.67 9.57 19.22; F148 10.69 7.37 18.44; Zr160 9.63 8.68 19.71; F161 9.84 9.77 17.96; F162 9.22 8.20 21.49; F163 8.34 7.10 19.18; O164 9.86 10.73 20.41; C165 10.59 11.67 20.03; O166 11.35 11.66 19.01; H167 10.58 12.59 20.62; O168 11.71 8.79 20.30; C169 12.85 8.34 20.03; O170 13.20 7.70 19.00; H171 13.63 8.51 20.78"}, {"state": "HCOOH", "formula": "CH₂O₂", "bonded_neighbours_Å": {"H1": "O2 0.97"}, "bader_charges_e": {"H1": 0.59, "O4": -1.21}}, {"state": "HF", "formula": "HF", "bonded_neighbours_Å": {"H1": "F2 0.92"}, "bader_charges_e": {"H1": 0.72, "F2": -0.72}}, {"state": "the surface without its Zr atom and 4 F", "formula": "Zr₃₂F₁₂₈", "other_starts_relaxed_by_dft_lie_higher_by_eV": [0.28], "bonded_neighbours_Å": {"F141": "Zr21 1.88", "F160": "Zr23 1.87", "Zr21": "F141 1.88, F142 1.91, F114 2.12, F111 2.14, F127 2.17, F110 2.21, F128 2.25", "Zr30": "F147 1.87, F128 2.02, F117 2.04, F134 2.04, F139 2.05, F109 2.12", "Zr26": "F148 1.87, F118 2.07, F122 2.08, F120 2.08, F125 2.10, F126 2.15, F121 2.20", "Zr22": "8 F at 2.07 to 2.14"}, "gap_eV": {"r²SCAN+rVV10": 5.56, "HSE06-D3(BJ)": 7.06}, "dipole_e_Å": 0.02, "positions_Å": "Zr21 5.99 9.62 17.95; Zr22 8.85 8.41 15.14; Zr26 12.36 7.21 17.04; Zr30 7.30 5.73 17.91; F141 6.92 10.15 19.50; F160 11.33 11.30 18.92"}, {"state": "ZrF₂(HCOO)₂", "formula": "ZrC₂H₂O₄F₂", "other_starts_relaxed_by_dft_lie_higher_by_eV": [0.06], "bonded_neighbours_Å": {"Zr1": "F2 1.90, F3 1.90, O10 2.16, O4 2.16, O8 2.28, O6 2.28, C9 2.56, C5 2.56"}, "bader_charges_e": {"Zr1": 2.75, "F2": -0.68, "F3": -0.68, "O4": -1.23, "O6": -1.24, "O8": -1.24, "O10": -1.23}, "homo_lumo_gap_eV": {"r²SCAN+rVV10": 5.54, "HSE06-D3(BJ)": 6.92}, "positions_Å": "Zr1 8.15 7.58 9.73; F2 6.45 7.47 10.56; F3 9.05 6.02 10.32; O4 9.32 8.98 10.88; C5 8.82 9.99 10.28; O6 7.96 9.83 9.39; H7 9.16 11.00 10.57; O8 9.55 7.83 7.95; C9 8.60 7.49 7.21; O10 7.47 7.19 7.73; H11 8.72 7.43 6.12"}, {"state": "ZrF₄", "formula": "ZrF₄", "bonded_neighbours_Å": {"Zr1": "F5 1.90, F3 1.90, F2 1.90, F4 1.90"}, "bader_charges_e": {"Zr1": 2.75, "F5": -0.69}}]}, "run_times": ["r²SCAN+rVV10 relaxation in our DFT code, with the learned potential PET-MAD choosing the steps, 15 runs (160 to 171 atoms): 61 to 325 s each on 16 vCPUs (AMD EPYC, AMD EPYC 9755, Intel Xeon).", "r²SCAN+rVV10 single point in our DFT code, with a search for lower electronic states, 15 runs (160 to 171 atoms): 142 to 681 s each on 16 vCPUs (AMD EPYC, AMD EPYC 9755, Intel Xeon).", "search for low forms with the learned potential PET-MAD and D3(BJ), 7 runs (160 to 171 atoms): 2,609 to 4,924 s each on 16 vCPUs (AMD EPYC, Intel Xeon).", "search for low forms with the learned potential PET-MAD and D3(BJ) (165 atoms): 3,458 s on 32 vCPUs (AMD EPYC).", "rev-vdW-DF2 single point in our DFT code, with a search for lower electronic states, 5 runs (160 to 171 atoms): 96 to 193 s each on 16 vCPUs (AMD EPYC, AMD EPYC 9755).", "RPBE single point in our DFT code, with a search for lower electronic states, 5 runs (160 to 171 atoms): 77 to 166 s each on 16 vCPUs (AMD EPYC, AMD EPYC 9755, Intel Xeon).", "HSE06-D3(BJ) single point in our DFT code, with a search for lower electronic states, 2 runs (165 to 168 atoms): 23 to 26 s each on one H100.", "ωB97M-V single point in our DFT code, with a search for lower electronic states, 3 runs (165 to 171 atoms): 79 to 91 s each on one H100.", "HSE06-D3(BJ) single point in our DFT code, with a search for lower electronic states (171 atoms): 2,064 s on 16 vCPUs (Intel Xeon).", "a run of our DFT code that needed more memory (171 atoms): 1,454 s on 16 vCPUs (Intel Xeon).", "search for a molecule's low forms with the learned potential OrbMol-v2, 4 runs (2 to 11 atoms): 11 to 34 s each on 8 vCPUs (AMD EPYC, Intel Xeon).", "r²SCAN+rVV10 relaxation of a molecule in our DFT code, with the learned potential OrbMol-v2 choosing the steps, 5 runs (2 to 11 atoms): 12 to 57 s each on 16 vCPUs (AMD EPYC, Intel Xeon).", "r²SCAN+rVV10 single point of a molecule in our DFT code, with a search for lower electronic states, 5 runs (2 to 11 atoms): 32 to 158 s each on 8 vCPUs (AMD EPYC, Intel Xeon).", "rev-vdW-DF2 single point of a molecule in our DFT code, with a search for lower electronic states, 4 runs (2 to 11 atoms): 18 to 64 s each on 8 vCPUs (AMD EPYC, Intel Xeon).", "RPBE single point of a molecule in our DFT code, with a search for lower electronic states, 4 runs (2 to 11 atoms): 9 to 33 s each on 8 vCPUs (AMD EPYC, Intel Xeon).", "HSE06-D3(BJ) single point of a molecule in our DFT code, with a search for lower electronic states, 2 runs (2 to 5 atoms): 19 to 28 s each on 8 vCPUs (AMD EPYC).", "ωB97M-V single point of a molecule in our DFT code, with a search for lower electronic states, 2 runs (2 to 5 atoms): 66 to 72 s each on 8 vCPUs (AMD EPYC).", "HSE06-D3(BJ) single point in our DFT code, with a search for lower electronic states, 2 runs (160 atoms): 21 to 22 s each on one H200.", "ωB97M-V single point in our DFT code, with a search for lower electronic states, 2 runs (160 atoms): 59 to 61 s each on one H200.", "HSE06-D3(BJ) single point of a molecule in our DFT code, with a search for lower electronic states (11 atoms): 47 s on 16 vCPUs (Intel Xeon).", "ωB97M-V single point of a molecule in our DFT code, with a search for lower electronic states (11 atoms): 257 s on 16 vCPUs (Intel Xeon).", "HSE06-D3(BJ) single point of a molecule in our DFT code, with a search for lower electronic states (5 atoms): 12 s on one H200.", "ωB97M-V single point of a molecule in our DFT code, with a search for lower electronic states (5 atoms): 14 s on one H200.", "r²SCAN+rVV10 single point of the bulk crystal in our DFT code, with a search for lower electronic states (30 atoms): 18 s on 16 vCPUs (AMD EPYC).", "rev-vdW-DF2 single point of the bulk crystal in our DFT code, with a search for lower electronic states (30 atoms): 11 s on 16 vCPUs (AMD EPYC).", "RPBE single point of the bulk crystal in our DFT code, with a search for lower electronic states (30 atoms): 10 s on 16 vCPUs (AMD EPYC).", "HSE06-D3(BJ) single point of the bulk crystal in our DFT code, with a search for lower electronic states (30 atoms): 23 s on one H200.", "ωB97M-V single point of the bulk crystal in our DFT code, with a search for lower electronic states (30 atoms): 36 s on one H200."]}